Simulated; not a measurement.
{"formula": "ZnTa2N4", "space_group": "Fd-3m", "property": "surface energy and band edges", "of": {"face": "(1 1 1)", "termination": "half a plane of Ta, with Zn at 0.63 Å beneath it as cut"}, "method": {"name": "r²SCAN on a slab, with HSE06 for the band edges that are marked so", "program": "dft", "known_error": "In our tests on ten faces, ionisation energies were on average 0.4 eV off in HSE06 and 0.8 in r²SCAN, and up to 1.1 and 1.7 too low (MgO), and seven faces' affinities 0.3 and 0.4 eV off on average, and up to 0.9 and 1.2; the surface energy is untested."}, "notes": ["The band edges are the crystal's own, and leave out the face's states in the gap.", "The cut leaves half of one plane on each side, and a face that ends in a whole plane can have very different values.", "The cut breaks 9.1 Ta–N (2.09 Å) and 6.1 Zn–N (2.05 Å) bonds per nm², for the two new faces together.", "The slab is bare and stoichiometric. A learned potential (PET-OMat) chose its cut and starting positions, from which r²SCAN relaxed it, with its middle held. A reconstruction may have been missed.", "The values leave out spin–orbit coupling."], "structure": {"origin_choice": 2, "cell": {"a": 8.728}, "sites": [["Zn", "8a", 0.125, 0.125, 0.125], ["Ta", "16d", 0.5, 0.5, 0.5], ["N", "32e", 0.2609, 0.2609, 0.2609]], "relaxed_in": "r²SCAN", "starting_structure": "a calculated one from the Alexandria database", "slab": {"atoms": 112, "thickness_A": 20.2, "surface_cell": {"a": 6.17, "b": 10.69, "gamma": 90.0}}}, "values": {"surface_energy_J_per_m2": 1.66, "ionisation_energy_eV": 3.45, "electron_affinity_eV": 2.89, "ionisation_energy_hse06_eV": 3.7, "electron_affinity_hse06_eV": 2.57, "gap_at_face_eV": 0.22, "empty_surface_states_below_conduction_bottom_eV": 0.34, "tensile_surface_stress_averaged_over_directions_N_per_m": -2.1, "outer_atoms_move_out_from_slab_middle_A": {"Ta": -0.19}}, "ground_state": {"method": "r²SCAN", "program": "dft", "energy_above_hull_meV_per_atom": 30, "magnetic_order": "none"}, "notes_on_the_results": {"notes": ["The remaining notes are on the crystal's structure and ground state.", "At its size, the gap in r²SCAN is typically 20 to 40% too narrow, by our tests, and can be under half the real one."]}, "run_times": {"this_property": ["The learned potential PET-OMat, first guess at the structure, which DFT may not use (14 atoms): 11 s on 4 vCPUs (AMD EPYC).", "The learned potential PET-OMat, screening and relaxations of candidate slabs, 3 runs (at most 128 atoms): from 2.6 min (1 face) to 10 min (8 faces) on 16 vCPUs, summing to 17 min.", "r²SCAN single point, 12 runs (cell with vacuum): from 20 s (84 atoms, 4 k-points) to 93 s (70 atoms, 81 k-points) on 16 vCPUs (AMD EPYC), summing to 9.3 min.", "r²SCAN single point, 7 runs: from 15 s (14 atoms, 200 k-points) to 77 s (14 atoms, 1,215 k-points) on 4 vCPUs (AMD EPYC), summing to 4.9 min.", "r²SCAN relaxation in a fixed cell, 8 runs (cell with vacuum): from 35 s (56 atoms, 12 k-points, 7 steps) to 1.9 min (140 atoms, 9 k-points, 10 steps) on 16 vCPUs (AMD EPYC), summing to 8.2 min.", "r²SCAN single point with band energies, 4 runs (cell with vacuum): from 78 s (112 atoms, 15 k-points, bands at 14 k-points) to 3.2 min (140 atoms, 16 k-points, bands at 16 k-points) on 16 vCPUs (AMD EPYC), summing to 7.2 min.", "r²SCAN single point with band energies (14 atoms, 5×5×5 k-mesh, bands at 1 k-point): 5 s on 4 vCPUs (AMD EPYC).", "HSE06 single point, 5 runs: from 16 s (14 atoms, 5×5×5 k-mesh) to 3.4 min (84 atoms, 6 k-points, cell with vacuum) on 16 vCPUs (AMD EPYC), summing to 9.5 min.", "Together these used 14 vCPU-hours.", "These runs were for 5 cuts of its faces together."]}}